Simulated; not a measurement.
{"formula": "ScCu2In", "space_group": "Fm-3m", "property": "surface energy and work function", "of": {"face": "(1 0 0)", "termination": "half a plane of Cu, with ScIn at 1.59 Å beneath it as cut"}, "method": {"name": "r²SCAN on a slab", "program": "dft", "known_error": "In our r²SCAN tests, work functions were 0.2 eV too low on average and up to 0.7 (37 faces of 16 crystals), and five elements' mean surface energies within 21% of measurement; compounds' are untested."}, "notes": ["The surface stress is rough: in our test on one face of a metal, it went from 0.8 to 1.9 N/m with the mesh and the thickness.", "The cut leaves half of one plane on each side, and a face that ends in a whole plane can have very different values.", "The cut breaks 19.8 Cu–Cu (3.18 Å), 19.8 Cu–In (2.75 Å), 19.8 Sc–Cu (2.75 Å) and 9.9 Sc–In (3.18 Å) bonds per nm², for the two new faces together.", "The slab is bare and stoichiometric. A learned potential (PET-OMat) chose its cut and starting positions, from which r²SCAN relaxed it. A reconstruction may have been missed, and no other thickness was tried."], "structure": {"cell": {"a": 6.362}, "sites": [["Sc", "4a", 0, 0, 0], ["Cu", "8c", 0.25, 0.25, 0.25], ["In", "4b", 0.5, 0.5, 0.5]], "relaxed_in": "r²SCAN", "starting_structure": "a measured one from the Crystallography Open Database", "slab": {"atoms": 40, "thickness_A": 15.9, "surface_cell": {"a": 4.5, "b": 9.0, "gamma": 90.0}}}, "values": {"surface_energy_J_per_m2": 1.62, "work_function_eV": 4.22, "tensile_surface_stress_averaged_over_directions_N_per_m": 1.2, "outer_atoms_move_out_from_slab_middle_A": {"Cu": -0.22}}, "ground_state": {"method": "r²SCAN", "program": "dft", "energy_above_hull_meV_per_atom": 9, "magnetic_order": "none"}, "notes_on_the_results": {"notes": ["Another cut of this face gives 1.63 J/m², as the mean of its two sides."]}, "run_times": {"this_property": ["The learned potential PET-OMat, first guess at the structure, which DFT may not use (4 atoms): 15 s on 4 vCPUs (AMD EPYC).", "The learned potential PET-OMat, screening and relaxations of candidate slabs, 3 runs (at most 112 atoms): from 24 s (1 face) to 89 s (8 faces) on 16 vCPUs (AMD EPYC), summing to 2.4 min.", "r²SCAN relaxation in a fixed cell, 5 runs (cell with vacuum): from 18 s (20 atoms, 81 k-points, 4 steps) to 86 s (32 atoms, 45 k-points, 5 steps) on 16 vCPUs (AMD EPYC), summing to 3.6 min.", "r²SCAN single point, 7 runs: from 19 s (16 atoms, 169 k-points, cell with vacuum) to 85 s (32 atoms, 91 k-points, cell with vacuum) on 16 vCPUs (AMD EPYC), summing to 4.8 min.", "r²SCAN single point, 3 runs (4 atoms): from 36 s (3,042 k-points) to 72 s (3,393 k-points) on 4 vCPUs (AMD EPYC), summing to 2.5 min.", "Together these used 3.1 vCPU-hours.", "These runs were for 5 cuts of its faces together."]}}